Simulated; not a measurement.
{"material": "amorphous Ge₄₀In₁₄Se₄₆", "family": "selector and phase-change alloys", "design": {"base": "Se", "second": "Ge", "second_percent": 40, "third": "In", "third_percent": 14, "fourth": null, "fourth_percent": 0}, "nominal_atomic_percent": {"Ge": 40.0, "In": 14.0, "Se": 46.0}, "method": "One cell of this glass, which learned potentials quenched from the melt and DFT then relaxed. One cell's values scatter about the glass's. The melts were cooled under a load, which was chosen to bring six trial glasses near their measured densities. So fast a quench leaves more disorder than a real glass has, and the composition may really crystallise or unmix. VASP then calculated the cells in r²SCAN+rVV10 at one k-point, without spin. A cell counts as relaxed if no force is over 0.15 eV/Å. A learned potential proposes how the ions follow a strain or a field, and directions in which it slides are pinned. That can leave one cell's modulus a fifth too high. The moduli are Voigt's averages, an upper bound. Neighbours are counted within 0.4 Å of the sum of their covalent radii but not across four-membered rings, and their means are over the atoms. The mean bond length averages each kind of bond's median. The formation energy is from the elements' crystals and molecules, whose runs had their own cutoff and k-meshes, with no correction. The electrons' responses are plain r²SCAN's. The spectrum is of independent electrons on a finer mesh, with the empty bands raised by HSE06's shift. Tauc's line is fitted where α is 100,000 to 400,000 per cm. The index is at 1550 nm, from that spectrum alone. The index leaves out the defects' absorption, below the Tauc gap or under 0.25 eV in r²SCAN. A nearly gapless cell's index can be a fifth from the others'.", "check_against_measurements": {"summary": "Against measurements on chalcogenide films and glasses, this method's mean error, and its root-mean-square error in a change, were: density 3% low and 4% (32 cases, and 1 with no value); Young's modulus 14% low and 20% (32 cases); index 7% high and 11% (18 cases); dielectric constant κ 4% high and 24% (8 cases, and 2 with no value); Tauc gap 22% low and 29% (27 cases). Over amorphous materials of all sorts, they were 1% high and 2% for 50 bond lengths, and 1% high and 13% for 53 coordination numbers. Between like materials the Tauc gap did no better than predicting no change. There were too few cases to judge dielectric constant κ. No formation energy or thermal conductivity was compared.", "properties": {"density": {"bar": "met", "least_change_taken_as_resolved": "10%"}, "Young's modulus": {"bar": "missed, with an error in a change of 20%, against a bar of 13% and 44% for predicting no change", "least_change_taken_as_resolved": "22%"}, "refractive index": {"bar": "missed, with an error in a change of 11%, against a bar of 3.5% and 22% for predicting no change", "least_change_taken_as_resolved": "13%"}, "mean bond length": {"bar": "missed, with an error in a change of 2.7% among films, against a bar of 2% and 22% for predicting no change", "least_change_taken_as_resolved": "4%"}, "mean coordination number": {"bar": "missed, with an error in a change of 13% (15% among films), against a bar of 10% and 69% for predicting no change", "least_change_taken_as_resolved": "17%"}}, "failed": {"Tauc gap, between like materials": "an error in a change of 29%, against a bar of 9% and 24% for predicting no change"}}, "atoms_in_the_cell": {"Ge": 40, "In": 14, "Se": 46}, "density_g_per_cm3": 5.199, "youngs_modulus_gpa": 37.591, "mean_coordination": 3.38, "mean_bond_length_angstrom": 2.579, "formation_energy_ev_per_atom": -0.216, "refractive_index": 3.877, "tauc_gap_ev": 0.457, "bulk_modulus_gpa": 31.968, "shear_modulus_gpa": 14.413, "hse06_gap_between_levels_at_gamma_ev": 0.53, "failures": ["It gave no response to a field. Its gap in r²SCAN is under 0.25 eV, which is too narrow for a finite field."], "structure_from_the_learned_potential": {"cubic_cell_side_angstrom": 13.776, "positions_angstrom": {"Ge": [[3.529, 13.048, 1.325], [5.471, 10.467, 9.037], [4.885, 12.001, 4.709], [2.25, 1.636, 3.854], [13.359, 7.927, 10.328], [4.963, 4.552, 9.109], [11.439, 13.641, 7.212], [4.98, 9.554, 5.054], [11.599, 6.709, 9.122], [7.46, 8.976, 4.876], [6.911, 3.205, 0.75], [0.944, 10.293, 3.329], [9.534, 12.237, 11.988], [7.649, 11.254, 1.093], [11.616, 0.757, 9.608], [3.402, 5.581, 1.348], [6.447, 0.584, 7.229], [7.46, 4.223, 5.628], [1.641, 2.906, 10.307], [7.067, 13.138, 5.075], [8.883, 8.259, 11.041], [7.837, 1.659, 11.591], [0.843, 8.988, 13.314], [12.572, 4.561, 8.42], [10.603, 11.381, 6.15], [8.37, 13.022, 2.897], [1.193, 12.313, 1.707], [10.092, 8.093, 7.7], [13.142, 10.297, 5.42], [12.932, 2.786, 10.195], [1.346, 2.843, 6.737], [8.167, 1.653, 2.24], [9.304, 1.532, 9.693], [11.513, 4.003, 6.179], [6.641, 3.196, 7.785], [10.089, 7.91, 5.216], [9.666, 5.367, 5.199], [2.534, 5.256, 9.976], [3.049, 8.797, 3.584], [9.622, 4.85, 2.744]], "In": [[13.498, 6.366, 3.305], [5.56, 9.805, 13.245], [6.403, 5.309, 11.218], [12.02, 6.046, 12.886], [0.325, 2.634, 0.188], [2.012, 12.862, 7.444], [4.608, 2.434, 13.157], [10.564, 9.606, 2.742], [1.155, 9.749, 9.276], [5.605, 6.599, 7.603], [11.956, 1.261, 3.939], [2.558, 12.081, 11.62], [3.944, 5.036, 3.929], [8.385, 10.893, 9.839]], "Se": [[7.431, 5.3, 1.835], [2.122, 6.828, 4.689], [5.638, 1.666, 10.811], [4.702, 12.67, 8.193], [11.761, 13.024, 11.449], [12.006, 3.186, 12.444], [0.553, 11.566, 13.3], [13.503, 13.668, 5.955], [7.166, 7.457, 12.494], [9.831, 10.645, 0.006], [2.693, 1.639, 8.543], [6.876, 2.391, 4.191], [13.533, 8.82, 1.827], [2.096, 1.613, 12.328], [10.651, 12.67, 3.514], [2.717, 13.081, 4.802], [4.561, 12.983, 12.961], [4.835, 11.373, 2.364], [10.356, 1.822, 6.088], [0.991, 5.021, 1.212], [3.625, 2.993, 5.52], [1.087, 5.182, 7.803], [8.292, 0.105, 13.303], [4.388, 8.933, 7.319], [7.944, 7.672, 8.697], [6.098, 6.166, 4.971], [1.475, 10.166, 6.726], [0.767, 12.365, 9.733], [3.647, 7.998, 1.338], [10.377, 2.646, 2.029], [8.374, 13.491, 8.451], [8.281, 3.776, 12.597], [7.747, 9.129, 2.432], [12.299, 8.914, 12.226], [0.607, 6.195, 11.635], [8.831, 3.644, 8.774], [3.528, 9.776, 10.661], [4.036, 5.052, 12.845], [7.941, 11.1, 6.18], [12.644, 7.745, 5.514], [10.171, 6.028, 10.943], [10.815, 10.245, 8.536], [13.523, 0.569, 1.748], [13.196, 3.823, 4.441], [11.16, 6.398, 1.669], [4.066, 1.468, 2.075]]}}, "structure_relaxed_by_dft": {"cubic_cell_side_angstrom": 13.753, "positions_angstrom": {"Ge": [[3.524, 12.957, 1.255], [5.152, 10.038, 9.391], [5.004, 12.047, 4.682], [2.302, 1.609, 3.875], [13.219, 7.881, 10.253], [5.042, 4.463, 9.032], [11.42, 13.597, 7.256], [4.968, 9.586, 5.059], [11.48, 6.639, 9.096], [7.459, 8.999, 4.892], [6.913, 3.267, 0.755], [0.925, 10.339, 3.277], [9.6, 12.212, 11.879], [7.651, 11.168, 1.041], [11.618, 0.768, 9.686], [3.449, 5.65, 1.292], [6.172, 0.63, 7.358], [7.474, 4.169, 5.56], [1.664, 2.892, 10.307], [7.115, 13.304, 5.154], [8.934, 8.31, 11.07], [7.851, 1.656, 11.568], [0.944, 8.862, 13.251], [12.569, 4.545, 8.383], [10.559, 11.352, 6.213], [8.259, 12.966, 2.885], [1.183, 12.26, 1.591], [10.035, 8.066, 7.675], [13.093, 10.3, 5.367], [12.931, 2.818, 10.197], [1.367, 2.808, 6.661], [8.129, 1.639, 2.147], [9.31, 1.623, 9.663], [11.556, 3.957, 6.135], [6.742, 3.127, 7.71], [10.149, 7.868, 5.18], [9.683, 5.336, 5.19], [2.606, 5.208, 9.864], [3.045, 8.888, 3.543], [9.638, 4.872, 2.721]], "In": [[13.523, 6.389, 3.304], [5.568, 9.829, 13.092], [6.489, 5.335, 11.129], [12.049, 6.049, 12.834], [0.402, 2.661, 0.204], [2.008, 12.753, 7.546], [4.612, 2.512, 13.175], [10.62, 9.724, 2.729], [0.962, 9.707, 9.181], [5.585, 6.611, 7.606], [11.934, 1.201, 3.967], [2.66, 11.956, 11.251], [4.031, 5.081, 3.862], [8.112, 10.96, 9.669]], "Se": [[7.476, 5.382, 1.801], [2.18, 6.855, 4.62], [5.621, 1.755, 10.826], [4.341, 12.331, 8.963], [11.786, 13.275, 11.71], [12.04, 3.248, 12.468], [0.642, 11.436, 13.191], [13.434, 13.529, 5.917], [7.17, 7.469, 12.5], [9.838, 10.584, 13.739], [2.674, 1.627, 8.5], [6.701, 2.501, 4.01], [13.521, 8.801, 1.82], [2.141, 1.583, 12.309], [10.6, 12.663, 3.365], [2.827, 13.065, 4.919], [4.525, 12.866, 12.874], [4.88, 11.35, 2.341], [10.339, 1.829, 6.145], [1.036, 5.105, 1.179], [3.661, 3.08, 5.508], [1.139, 5.147, 7.728], [8.202, 0.056, 13.248], [4.268, 8.859, 7.273], [7.88, 7.785, 8.694], [6.169, 6.19, 4.978], [1.471, 10.142, 6.668], [0.507, 12.292, 9.682], [3.722, 8.073, 1.31], [10.346, 2.655, 2.057], [8.252, 13.619, 8.442], [8.298, 3.785, 12.593], [7.805, 9.085, 2.467], [12.281, 8.847, 12.241], [0.615, 6.167, 11.478], [8.826, 3.787, 8.801], [3.086, 9.303, 10.842], [4.043, 5.113, 12.777], [7.997, 11.181, 6.223], [12.627, 7.611, 5.565], [10.114, 5.99, 10.97], [10.827, 10.2, 8.529], [13.61, 0.612, 1.802], [13.232, 3.776, 4.387], [11.178, 6.416, 1.669], [4.1, 1.389, 2.035]]}}, "run_times": ["melt and quench on a learned NEP in LAMMPS, and an anneal on PET-MAD-S 1.6, 6 runs (100 atoms): 1,072 to 1,715 s each on 4 vCPUs (AMD EPYC).", "r²SCAN+rVV10 relaxation in VASP, 6 runs (100 atoms): 756 to 1,728 s each on 16 vCPUs (AMD EPYC, Intel Xeon).", "r²SCAN response to a field in VASP, 3 runs (100 atoms): 1,673 to 4,212 s each on 16 vCPUs (AMD EPYC, Intel Xeon).", "r²SCAN+rVV10 force constants in VASP, 3 runs (100 atoms): 398 to 840 s each on 16 vCPUs (AMD EPYC, Intel Xeon).", "r²SCAN+rVV10 elastic constants in VASP, 6 runs (100 atoms): 603 to 758 s each on 16 vCPUs (AMD EPYC, Intel Xeon).", "HSE06 levels in VASP, 4 runs (100 atoms): 113 to 204 s each on 16 vCPUs (AMD EPYC, Intel Xeon).", "r²SCAN optical spectrum in VASP, 4 runs (100 atoms): 321 to 629 s each on 16 vCPUs (AMD EPYC, Intel Xeon).", "r²SCAN response to a field in VASP, with no result: 117 s on 16 vCPUs (AMD EPYC)."]}